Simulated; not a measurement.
{"formula": "Os2OBr8", "space_group": "C2/m", "property": "magnetic ground state among collinear orders", "method": {"name": "r²SCAN+rVV10", "program": "dft", "known_error": "On insulators without a U in our tests, it told rightly whether a magnet has a net moment or is an antiferromagnet in 124 of 135, missed measured ordered moments by 0.4 μB on average, and gave an order to 9 of 22 that really have none. Its competing phases and elements may have used any of our builds. Put on one zero, their energies agreed within 0.13 meV per atom in nine of ten, but about one magnetic run in fifty ended in another state."}, "notes": ["The moments are spins alone, and a site's is that within a sphere whose radius is about 0.4 of its atom's shortest bond. That holds only a third to three quarters of a 4d or 5d ion's spin.", "A label such as Br2 counts that element's sites, in the structure's order.", "The values with spin–orbit coupling rest on a further run, with no atom moved and the spins started along c. All the others leave it out.", "Without a U, the gap in r²SCAN+rVV10 of a compound with moments on an open d shell can be several times too narrow.", "The magnetic orders were compared without spin–orbit coupling, which is strong on Os, and can change which is lowest."], "caution": "Some of these results are doubtful; see the notes after them.", "structure": {"cell": {"a": 8.222, "b": 11.223, "c": 6.823, "beta": 96.46}, "sites": [["Os", "4i", 0.0946, 0, 0.2545], ["O", "2a", 0, 0, 0], ["Br", "4i", 0.1917, 0, 0.6228], ["Br", "4i", 0.376, 0, 0.1875], ["Br", "8j", 0.0922, 0.2174, 0.2696]], "relaxed_in": "r²SCAN+rVV10", "starting_structure": "a calculated one from the Alexandria database"}, "values": {"magnetic_order": "antiferromagnetic", "kind_of_order_is_decided_in_this_method": true, "net_moment_μB_per_formula_unit": 0.0, "site_moments_μB": {"Os": [0.81, -0.81], "Br2": [0.08, -0.08], "Br3": [0.13, -0.13]}, "with_spin_orbit": {"sizes_of_spin_moments_μB": {"Os": 0.75}}, "without_it_on_the_same_k_points": {"sizes_of_spin_moments_μB": {"Os": 0.81}}, "list_of_orders": [{"order": "the ground state's order (spins opposed in all of the Os–Os pairs at 3.58 Å, none at 3.86 Å and all at 6.88 Å)", "energy_meV_per_magnetic_atom": -106}, {"order": "spins opposed in all of the Os–Os pairs at 3.58 Å, all at 3.86 Å and none at 6.88 Å", "energy_meV_per_magnetic_atom": -105}, {"order": "spins opposed in all of the Os–Os pairs at 3.58 Å, all at 3.86 Å and half at 6.88 Å", "energy_meV_per_magnetic_atom": -98}, {"order": "spins opposed in all of the Os–Os pairs at 3.58 Å, none at 3.86 Å and half at 6.88 Å", "energy_meV_per_magnetic_atom": -96}, {"order": "parallel spins (0.3 μB on Os)", "energy_meV_per_magnetic_atom": 0}]}, "ground_state": {"method": "r²SCAN+rVV10", "program": "dft", "energy_above_hull_meV_per_atom": 42}, "notes_on_the_results": {"notes": ["By their coarse meshes of k-points, the list's energies can be several meV off.", "Spins are opposed in all of the Os–Os pairs at 3.64 Å and in none at 3.85 Å. The pairs that O bridges at over 140° are Os–O–Os at 3.64 Å (180°), all opposed.", "This is the lowest state found from 20 collinear starts. The list's distances and energies, per Os, are from rougher runs with fewer k-points, on the structure relaxed from parallel spins. With the two compared states relaxed and with the full k-points, this state lies 124 meV per Os below parallel spins. The list leaves out further states, from −94 up."]}}